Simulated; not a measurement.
{"formula": "Y4Ru2Cu", "space_group": "R-3m", "property": "plasma frequency and Fermi velocity", "method": {"name": "r²SCAN", "program": "The DFT code and BoltzTraP2 26.3.1", "known_error": "In our tests on 28 metals, its plasma frequencies missed the measured ones by 13% in the median and were mostly too high, most of all in the magnets Fe and FeSn, at 1.7 and 2.6 times the measured."}, "notes": ["BoltzTraP2 interpolated the bands from 1030 irreducible k-points. The sums over the Fermi surface are at 300 K, without spin–orbit coupling. The plasma frequency is Drude's, unscreened. All electrons are taken to have one mean free path λ, which isn't calculated. Correlations that make electrons heavier are left out."], "values": {"plasma_frequency_eV": 3.21, "rms_fermi_velocity_1e5_m_per_s": 4.24, "resistivity_times_mean_free_path_1e-16_ohm_m2": 20.9, "lowest_plasma_frequency_eV": 2.85, "highest_plasma_frequency_eV": 3.37, "resistivity_times_mean_free_path_along_best_axis_1e-16_ohm_m2": 19.1, "resistivity_times_mean_free_path_along_worst_axis_1e-16_ohm_m2": 25.8}, "structure": {"cell": {"a": 4.814, "c": 23.409}, "sites": [["Y", "6c", 0, 0, 0.127], ["Y", "6c", 0, 0, 0.3775], ["Ru", "6c", 0, 0, 0.2527], ["Cu", "3a", 0, 0, 0]], "relaxed_in": "r²SCAN", "starting_structure": "a calculated one from the Alexandria database"}, "ground_state": {"method": "r²SCAN", "program": "dft", "energy_above_hull_meV_per_atom": 38, "magnetic_order": "none"}, "notes_on_the_results": {"notes": ["The plasma frequency is 3.37 eV in the ab plane and 2.85 along c, with a root mean square of 3.21. On their own k-mesh, these sums have 0.49 states per eV and atom at the Fermi level.", "The resistivity times λ is 19.1 × 10⁻¹⁶ Ω m² in the ab plane and 25.8 along c, with a harmonic mean of 20.9."]}, "run_times": {"this_property": ["r²SCAN single point with band energies, 2 runs (7 atoms, 256 k-points): 16 s (bands at 58 k-points) and 16 s (bands at 144 k-points) on 4 vCPUs.", "r²SCAN single point with band energies, 5 runs (7 atoms, 256 k-points): from 9 s (bands at 320 k-points) to 15 s (bands at 1,030 k-points) on 16 vCPUs (AMD EPYC), summing to 58 s.", "BoltzTraP2, band interpolation and Boltzmann transport, 4 runs (7 atoms): from 4 s (5 bands, 58 irreducible k-points) to 7 s (6 bands, 1,030 irreducible k-points) on 4 vCPUs (AMD EPYC), summing to 20 s.", "Together these used 19 vCPU-minutes."]}}